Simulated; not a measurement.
{"formula": "ThBrCl3", "space_group": "Cmcm", "property": "effective masses", "method": {"name": "r²SCAN+rVV10 without spin–orbit coupling or phonons, as the bare bands' conductivity masses, averaged over each edge's carriers at 300 K", "program": "The DFT code and BoltzTraP2 26.3.1"}, "notes": ["The layers lie in the ac plane.", "A carrier's mass is the harmonic mean over directions.", "The distance to the next band is the least at one k-point, among the states within 0.1 eV of the edge.", "In reality an actinide's 5f bands are much changed by spin–orbit coupling and by correlation, which are left out, so the figures for any edge that is made of them are only a rough guide.", "Coordinates of k are in the reciprocal axes of the conventional cell.", "The remaining notes are on the crystal's structure and ground state.", "The gap of a halide in r²SCAN+rVV10 is typically 25 to 35% too narrow, by our tests."], "caution": "Some of these results are doubtful; see the notes after them.", "values": {"electron_mass_mₑ": 3.1, "electron_masses_by_direction_mₑ": {"along c": 2.0, "along a": 2.4, "along b": 18}, "electron_mass_within_layers_mₑ": 2.2, "electron_density_of_states_mass_mₑ": 5.0, "effective_density_of_conduction_states_at_300_K_per_cm3": 2.8e+20, "conduction_bottom_at": "near k = (0, 0.89, 0.28)", "distance_to_the_next_conduction_band_eV": 0.0, "hole_mass_mₑ": 4.7, "hole_masses_by_direction_mₑ": {"along c": 2.5, "along b": 6.4, "along a": 14}, "hole_mass_within_layers_mₑ": 4.2, "hole_density_of_states_mass_mₑ": 10, "effective_density_of_valence_states_at_300_K_per_cm3": 8.2e+20, "valence_top_at": "near k = (0.5, 0.5, 0.33)", "distance_to_the_next_valence_band_eV": 0.0}, "structure": {"cell": {"a": 5.527, "b": 13.83, "c": 8.603}, "sites": [["Th", "4c", 0, 0.06, 0.25], ["Br", "4c", 0, 0.2575, 0.25], ["Cl", "4c", 0, 0.546, 0.25], ["Cl", "8f", 0, 0.1081, 0.5641]], "relaxed_in": "r²SCAN+rVV10", "starting_structure": "a calculated one from the Alexandria database"}, "ground_state": {"method": "r²SCAN+rVV10", "program": "dft", "energy_above_hull_meV_per_atom": 116, "magnetic_order": "none"}, "notes_on_the_results": {"notes": ["The remaining notes are on the crystal's structure and ground state.", "The crystal's relaxation moved far from the starting structure."], "on_the_method": {"known_error": "We have no test on bands as narrow as its electrons' and holes', whose masses depend strongly on the functional, and whose real carriers often hop as small polarons."}}, "run_times": {"this_property": ["r²SCAN+rVV10 single point with band energies, 6 runs (10 atoms, 45 k-points): from 6 s (bands at 86 k-points) to 23 s (bands at 320 k-points) on 16 vCPUs (Intel Xeon), summing to 82 s.", "r²SCAN+rVV10 single point with band energies (10 atoms, 45 k-points, bands at 2 k-points): 11 s on 4 vCPUs (Intel Xeon).", "BoltzTraP2, band interpolation and Boltzmann transport (10 atoms, 14 bands, 570 irreducible k-points): 20 s on 4 vCPUs (Intel Xeon).", "Together these used 24 vCPU-minutes."]}}